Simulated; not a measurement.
{"capacitor": "A film of polar (Pca2₁) Hf₀.₅Zr₀.₅O₂ (001), 8 cation planes thick, at the polar bulk's lattice, between Mo(110) electrodes, with Nb in place of the metal of the electrode's first plane at the top face", "model": "It's a periodic stack at 0 K, which starts as one domain with abrupt, coherent interfaces, though the search may move their outermost anions. One slab of the electrode joins the film's top to the next image's bottom, which shorts the capacitor. The cell's area is 79.2 Å², each plane has 6 of the film's cations, and the electrodes are strained onto it. The alloy is one ordered arrangement, with the same composition in every layer, so its gap can differ from a random alloy's. Unless a change is named, the film starts stoichiometric, with each face ending in half of a plane of O, one for each outermost cation. Polarisation is counted from the cubic fluorite's, with every O kept between its two planes of cations.", "method": "Plane-wave PAW DFT in VASP 6.6.1 at 520 eV, with 2 irreducible k-points, Gaussian smearing of 0.15 eV and no spin. For each face the learned potential PET-MAD proposed structures, from a basin-hopping search of the registry and the outermost atoms' places, at one orientation of the electrode. Where it found several low ones, they were ranked by three DFT steps each, in a film of 6 cation planes whose middle was held as in the bulk. The whole stack's atoms and its third cell vector were then relaxed in r²SCAN+rVV10, with PET-MAD proposing the steps. Every other method is a single point on that structure. A barrier is the distance from the Fermi level to the film's band edge, extrapolated to its outermost cations along the straight line of the electrostatic potential at its middle's atoms, whose slope is the field. In a polar (001) fluorite that line is fitted with a tail from each face, which falls to 31% a plane, so its field is the one that the middle would have without the faces' distortions. r²SCAN+rVV10's edges are those of a crystal that repeats the film's middle, on a Γ-centred mesh and without spin–orbit coupling. Each other method's edges are those, moved by its difference from r²SCAN+rVV10 in the bulk. r²SCAN+rVV10, PBEsol, LDA and RPBE, whose gaps are too small, are each self-consistent in the whole stack, as is TASK, whose gap is wider. The values with HSE06's edges keep r²SCAN+rVV10's potential and Fermi level in the stack. The polarisation is the Berry phase of the crystal that repeats the middle, and the displacement field adds the electrons' response to the film's field, by PBEsol's optical permittivity. A layer's offset is null where it lacks a fifth or more of the bulk's anions. A contact is a pair within 1.2 times the sum of its covalent radii, and isn't a bond where anions lie between two metals.", "known_errors": "These ideal interfaces miss our marks against measured ones, which are rough, oxidised and full of defects. Our 52 barriers with HSE06's edges are a mean of 0.6 eV (28%) off, counting three that we couldn't calculate as wholly wrong, and their changes between electrodes 0.47 eV (94%), with 71% of signs right. In GaN the Fermi level always came out too near the valence band, by up to 1.2 eV. In our own tests, HSE06 in the whole stack differed from its edges alone by a mean of 0.15 eV, and by up to 0.7 (25%). An electrode twice as thick moved two stacks' barriers by up to 0.07 eV (3%), and Quantum ESPRESSO matched VASP's PBEsol barriers to a mean of 0.01 eV (under 1%). The barriers' changes on switching also miss our mark. Eight are a mean of 0.7 eV (130%) from measured ones, which is worse than guessing no change. SrRuO₃'s screening length on BaTiO₃ is 2.1 and 3.4 times two measured ones. An electrode twice as thick moved two stacks' changes by 0.05 eV (14 and 10%). The four built-in voltages that we checked against measurements were a mean of 1.3 V (about 190%) off, and two had the wrong sign. These energies have no measured values to be checked against. Faces of nearly the same energy can have very different barriers, and the search can miss a lower one. Between HfO₂, Hf₀.₅Zr₀.₅O₂ and ZrO₂ on one electrode, beyond the usual shift between those films, 30% of the barriers differed by over 0.25 eV (14% of their mean), and the worst by 2.5 eV, which can reverse the change on switching. So such a difference may come from the face that was found, and not from the film or electrode.", "numerical_checks": {"polarised_upwards": "The relaxation took 6 DFT points, and left a largest force of 0.015 eV/Å. With the faces' tails fitted, r²SCAN+rVV10's voltage across the film, as the top's barrier less the bottom's, is -0.38 V, where a plain line gives -0.51. A single point with spin ended with no moment over 0.05 µB. A finer k-mesh moves PBEsol's barriers by up to 0.027 eV (0.7% of its gap), and the voltage across the film from -0.309 to -0.334 V (by 8%).", "polarised_downwards": "The relaxation took 5 DFT points, and left a largest force of 0.028 eV/Å. With the faces' tails fitted, r²SCAN+rVV10's voltage across the film, as the top's barrier less the bottom's, is -0.57 V, where a plain line gives -0.43. A single point with spin ended with no moment over 0.05 µB. A finer k-mesh moves PBEsol's barriers by up to 0.023 eV (0.6% of its gap), and the voltage across the film from -0.529 to -0.558 V (by 5%)."}, "the_film's_bulk": {"lattice": "stress-free", "atoms_in_its_cell": 12, "that_cell's_r²SCAN+rVV10_edges_A": [5.245, 5.035, 5.057], "angles_deg": [90.0, 90.0, 90.0], "gaps_eV": {"r²SCAN+rVV10": 4.59, "PBEsol": 4.03, "LDA": 3.97, "RPBE": 4.14, "TASK": 5.33, "HSE06": 5.75}, "the_polar_phase's_r²SCAN+rVV10_polarisation_across_the_film_uC_per_cm2": 54.7, "its_PBEsol_optical_permittivity": 5.22}, "the_electrodes": {"crystal": "bcc Mo", "face": "Mo(110)", "r²SCAN+rVV10_bulk_a_b_c_A": [3.14, 3.14, 3.14], "principal_strains_to_fit_the_film_percent": [2.6, 0.7], "atomic_planes": 5, "atoms_in_its_first_plane": {"Mo": 11}}, "on_switching": {"about": "Each polarity has its own lowest interfaces, so these include any change in their bonding or registry, which a real electrode may not follow. The effective screening length is ε₀ times the barrier's change over the displacement field's, and is negative where that bonding outweighs the imperfect screening.", "the_bottom_electrode": {"electron_barrier_with_the_polarisation_pointing_away_less_towards_it_eV": {"r²SCAN+rVV10": -0.07, "PBEsol": -0.07, "LDA": -0.08, "RPBE": -0.07, "TASK": -0.07, "the_methods_agree_in_sign": "yes", "PBEsol_on_a_finer_k-mesh": -0.07}, "r²SCAN+rVV10_effective_screening_length_A": -0.006}, "the_top_electrode": {"electron_barrier_with_the_polarisation_pointing_away_less_towards_it_eV": {"r²SCAN+rVV10": -0.13, "PBEsol": -0.15, "LDA": -0.15, "RPBE": -0.15, "TASK": -0.1, "the_methods_agree_in_sign": "yes", "PBEsol_on_a_finer_k-mesh": -0.16}, "r²SCAN+rVV10_effective_screening_length_A": -0.01}, "built-in_voltage_as_the_top's_electron_barrier_less_the_bottom's_interpolated_to_no_displacement_field_V": {"r²SCAN+rVV10": -0.46, "PBEsol": -0.41, "LDA": -0.42, "RPBE": -0.44, "TASK": -0.51, "the_methods_agree_in_sign": "yes"}, "mean_of_the_two_electron_barriers_upwards_less_downwards_eV": {"r²SCAN+rVV10": 0.03, "PBEsol": 0.04, "LDA": 0.04, "RPBE": 0.04, "TASK": 0.01, "the_methods_agree_in_sign": "too close to tell"}, "energy_polarised_upwards_less_downwards_J_per_m2": {"r²SCAN+rVV10": 0.43, "PBEsol": 0.35, "LDA": 0.33, "RPBE": 0.39, "the_methods_agree_in_sign": "yes", "PBEsol_on_a_finer_k-mesh": 0.37}, "r²SCAN+rVV10_voltage_on_the_top_electrode_that_would_make_both_equally_stable_to_first_order_V": -0.38}, "what_the_change_does": {"about": "These are against the same capacitor with no change. The changed face was searched afresh, so they include any change in its reconstruction or registry, which can outweigh a small change's own effect.", "without_the_change": "It stays polar, with 98% of the bulk's polarisation across its middle.", "polarised_upwards": {"outcome": "It stays polar, with 93% of the bulk's polarisation across its middle.", "shift_of_the_top's_electron_barrier_eV": {"r²SCAN+rVV10": -0.31, "PBEsol": -0.26, "LDA": -0.25, "RPBE": -0.27, "TASK": -0.38, "the_methods_agree_in_sign": "yes"}}, "polarised_downwards": {"outcome": "It stays polar, with 108% of the bulk's polarisation across its middle.", "shift_of_the_top's_electron_barrier_eV": {"r²SCAN+rVV10": -0.52, "PBEsol": -0.48, "LDA": -0.47, "RPBE": -0.49, "TASK": -0.56, "the_methods_agree_in_sign": "yes"}}}, "polarised_upwards": {"outcome": "It stays polar, with 93% of the bulk's polarisation across its middle.", "between_the_outermost_cation_planes_A": 17.59, "barriers_at_the_bottom_and_top_eV": {"HSE06's edges on r²SCAN+rVV10's line-up": {"for_electrons": [1.98, 1.6], "for_holes": [3.8, 4.17]}, "r²SCAN+rVV10": {"for_electrons": [1.56, 1.18], "for_holes": [3.06, 3.44]}, "PBEsol": {"for_electrons": [1.31, 1.0], "for_holes": [2.74, 3.05]}, "LDA": {"for_electrons": [1.26, 0.95], "for_holes": [2.73, 3.05]}, "RPBE": {"for_electrons": [1.39, 1.06], "for_holes": [2.77, 3.11]}, "TASK": {"for_electrons": [1.86, 1.43], "for_holes": [3.48, 3.92]}, "PBEsol_on_a_finer_k-mesh": {"for_electrons": [1.34, 1.0], "for_holes": [2.71, 3.05]}}, "upward_field_in_the_film_MV_per_cm": {"r²SCAN+rVV10": -2.1, "PBEsol": -1.8, "LDA": -1.8, "RPBE": -1.9, "TASK": -2.5}, "r²SCAN+rVV10_in_the_middle": {"upward_polarisation_of_its_structure_at_no_field_uC_per_cm2": 50.8, "upward_displacement_field_uC_per_cm2": 49.8, "strain_across_the_film_percent": -0.1}, "r²SCAN+rVV10_cation_planes_from_the_bottom": {"height_A": [0.0, 2.5, 5.04, 7.57, 10.1, 12.62, 15.15, 17.59], "cations'_offset_above_their_layer's_anions_A": [null, 0.26, 0.27, 0.27, 0.28, 0.28, 0.28, null], "that_offset_in_the_bulk_A": [0.29, 0.29, 0.29, 0.29, 0.29, 0.29, 0.29, 0.29], "states_at_the_Fermi_level_per_eV_and_cation": [0.089, 0.0054, 0.00029, 3.1e-05, 0.0001, 0.0012, 0.013, 0.22], "cations'_mean_Bader_charge_e": [2.44, 2.67, 2.67, 2.67, 2.67, 2.67, 2.66, 2.17]}, "r²SCAN+rVV10_interfaces": {"bottom": {"outermost_cations_to_the_electrode's_first_plane_A": 2.77, "that_plane's_buckling_A": 0.27, "outermost_non-metals'_heights_beyond_those_cations_A": {"O": [1.13, 1.16, 1.2, 1.33, 1.34, 1.47]}, "contacts_from_the_film_to_the_electrode": [{"pair": "O–Mo", "per_nm2": 18.9, "shortest_and_mean_A": [2.07, 2.19]}, {"pair": "Hf–Mo", "per_nm2": 12.6, "shortest_and_mean_A": [2.94, 3.4]}, {"pair": "Zr–Mo", "per_nm2": 13.9, "shortest_and_mean_A": [2.95, 3.39]}], "Bader_charge_of_the_electrode's_nearer_half_e_per_nm2": 2.97, "outermost_non-metals'_mean_Bader_charges_e": {"O": -1.25}, "search": "PET-MAD relaxed 192 structures, and DFT tried 4. In J/m² over the chosen one they had 0.00, 0.04, 0.14, 0.15 in r²SCAN+rVV10, roughly, and 0.00, 0.05, 0.10, 0.11 on PET-MAD."}, "top": {"outermost_cations_to_the_electrode's_first_plane_A": 2.66, "that_plane's_buckling_A": 0.48, "outermost_non-metals'_heights_beyond_those_cations_A": {"O": [0.29, 0.31, 0.58, 1.03, 1.08, 1.27]}, "contacts_from_the_film_to_the_electrode": [{"pair": "O–Nb", "per_nm2": 13.9, "shortest_and_mean_A": [2.08, 2.2]}, {"pair": "Zr–Nb", "per_nm2": 13.9, "shortest_and_mean_A": [2.92, 3.27]}, {"pair": "Hf–Nb", "per_nm2": 13.9, "shortest_and_mean_A": [2.92, 3.31]}], "the_film_is_reconstructed_here": "Its atoms under the outermost cations lie up to 0.7 Å from the bulk's sites.", "Bader_charge_of_the_electrode's_nearer_half_e_per_nm2": 1.99, "outermost_non-metals'_mean_Bader_charges_e": {"O": -1.34}, "search": "PET-MAD relaxed 192 structures, and DFT tried 4. In J/m² over the chosen one they had 0.00, 0.12, 0.14, 0.06 in r²SCAN+rVV10, roughly, and 0.00, 0.01, 0.05, 0.06 on PET-MAD."}}, "r²SCAN+rVV10_structure": {"formula": "O96Hf24Zr24Nb11Mo44", "cell_A": [[5.245, 0.0, 0.0], [0.005, 15.105, 0.0], [-2.298, -5.734, 31.85]], "only_these_atoms_are_printed": "those from 0.7 Å inside the outermost cations' planes to 3.7 Å outside", "atoms_x_y_z_A": "Mo 3.42 13.17 -2.91; Mo 0.68 14.70 -2.91; Mo 2.11 6.36 -2.88; Mo 4.92 5.03 -2.84; Mo 3.88 10.63 -2.82; Mo 2.43 3.56 -2.74; Mo 0.98 11.89 -2.71; Mo 1.53 9.34 -2.71; Mo 3.01 0.82 -2.68; Mo 4.34 7.68 -2.66; Mo 5.20 2.14 -2.65; O 1.34 5.00 -1.47; O 4.14 3.72 -1.34; O 3.40 9.19 -1.33; O 0.72 13.46 -1.20; O 3.32 14.33 -1.16; O 0.65 8.32 -1.13; Hf 5.07 14.99 -0.04; Zr 2.46 7.65 -0.03; Zr 2.43 12.71 -0.03; Hf 5.09 10.00 -0.01; Zr 2.60 2.52 0.02; Hf 5.14 5.00 0.09; O 0.82 1.58 0.64; O 3.42 5.99 0.69; Hf 5.22 12.45 17.36; Zr 2.58 10.17 17.50; Hf 0.13 2.61 17.62; Zr 2.73 0.05 17.66; Hf 0.16 7.67 17.70; Zr 2.76 4.81 17.72; O 2.09 1.95 17.89; O 4.72 0.72 17.91; O 3.92 6.38 18.18; O 1.30 6.18 18.62; O 1.48 11.70 18.68; O 1.78 8.80 18.87; Nb 4.94 0.63 20.02; Nb 2.11 2.12 20.04; Nb 3.13 11.78 20.17; Nb 0.67 10.26 20.18; Nb 0.33 13.01 20.23; Nb 4.01 6.19 20.24; Nb 3.54 8.97 20.27; Nb 1.49 4.80 20.35; Nb 4.41 3.44 20.38; Nb 1.17 7.51 20.44; Nb 2.61 14.49 20.50"}}, "polarised_downwards": {"outcome": "It stays polar, with 108% of the bulk's polarisation across its middle.", "between_the_outermost_cation_planes_A": 17.61, "barriers_at_the_bottom_and_top_eV": {"HSE06's edges on r²SCAN+rVV10's line-up": {"for_electrons": [2.05, 1.47], "for_holes": [3.72, 4.3]}, "r²SCAN+rVV10": {"for_electrons": [1.62, 1.05], "for_holes": [2.99, 3.56]}, "PBEsol": {"for_electrons": [1.38, 0.85], "for_holes": [2.66, 3.19]}, "LDA": {"for_electrons": [1.34, 0.8], "for_holes": [2.65, 3.2]}, "RPBE": {"for_electrons": [1.46, 0.9], "for_holes": [2.7, 3.25]}, "TASK": {"for_electrons": [1.94, 1.33], "for_holes": [3.41, 4.02]}, "PBEsol_on_a_finer_k-mesh": {"for_electrons": [1.4, 0.84], "for_holes": [2.64, 3.2]}}, "upward_field_in_the_film_MV_per_cm": {"r²SCAN+rVV10": -3.3, "PBEsol": -3.0, "LDA": -3.1, "RPBE": -3.2, "TASK": -3.5}, "r²SCAN+rVV10_in_the_middle": {"upward_polarisation_of_its_structure_at_no_field_uC_per_cm2": -59.3, "upward_displacement_field_uC_per_cm2": -60.8, "strain_across_the_film_percent": -0.2}, "r²SCAN+rVV10_cation_planes_from_the_bottom": {"height_A": [0.0, 2.5, 5.01, 7.54, 10.06, 12.58, 15.11, 17.61], "cations'_offset_above_their_layer's_anions_A": [null, -0.31, -0.32, -0.31, -0.31, -0.31, -0.3, null], "that_offset_in_the_bulk_A": [-0.29, -0.29, -0.29, -0.29, -0.29, -0.29, -0.29, -0.29], "states_at_the_Fermi_level_per_eV_and_cation": [0.18, 0.0094, 0.00071, 5.4e-05, 7.6e-05, 0.00085, 0.0078, 0.16], "cations'_mean_Bader_charge_e": [2.25, 2.66, 2.67, 2.67, 2.67, 2.67, 2.67, 2.36]}, "r²SCAN+rVV10_interfaces": {"bottom": {"outermost_cations_to_the_electrode's_first_plane_A": 2.55, "that_plane's_buckling_A": 0.36, "outermost_non-metals'_heights_beyond_those_cations_A": {"O": [0.24, 0.34, 0.45, 0.77, 0.8, 1.13]}, "contacts_from_the_film_to_the_electrode": [{"pair": "O–Mo", "per_nm2": 11.4, "shortest_and_mean_A": [2.12, 2.18]}, {"pair": "Zr–Mo", "per_nm2": 13.9, "shortest_and_mean_A": [2.79, 3.17]}, {"pair": "Hf–Mo", "per_nm2": 13.9, "shortest_and_mean_A": [2.79, 3.24]}], "Bader_charge_of_the_electrode's_nearer_half_e_per_nm2": 0.22, "outermost_non-metals'_mean_Bader_charges_e": {"O": -1.26}, "search": "PET-MAD relaxed 192 structures, and DFT tried 4. In J/m² over the chosen one they had 0.17, 0.00, 0.04, 0.03 in r²SCAN+rVV10, roughly, and -0.03, 0.00, 0.01, 0.01 on PET-MAD."}, "top": {"outermost_cations_to_the_electrode's_first_plane_A": 2.93, "that_plane's_buckling_A": 0.21, "outermost_non-metals'_heights_beyond_those_cations_A": {"O": [1.32, 1.37, 1.37, 1.53, 1.62, 1.66]}, "contacts_from_the_film_to_the_electrode": [{"pair": "O–Nb", "per_nm2": 22.7, "shortest_and_mean_A": [2.11, 2.24]}, {"pair": "Zr–Nb", "per_nm2": 15.1, "shortest_and_mean_A": [3.0, 3.61]}, {"pair": "Hf–Nb", "per_nm2": 11.4, "shortest_and_mean_A": [3.08, 3.4]}], "Bader_charge_of_the_electrode's_nearer_half_e_per_nm2": 4.8, "outermost_non-metals'_mean_Bader_charges_e": {"O": -1.34}, "search": "PET-MAD relaxed 192 structures, and DFT tried 4. In J/m² over the chosen one they had 0.00, 0.01, 0.08, 0.10 in r²SCAN+rVV10, roughly, and 0.00, 0.02, 0.04, 0.12 on PET-MAD."}}, "r²SCAN+rVV10_structure": {"formula": "O96Hf24Zr24Mo44Nb11", "cell_A": [[5.245, 0.0, 0.0], [0.005, 15.105, 0.0], [-2.461, -1.865, 31.879]], "only_these_atoms_are_printed": "those from 0.7 Å inside the outermost cations' planes to 3.7 Å outside", "atoms_x_y_z_A": "Mo 2.74 0.53 -2.74; Mo 5.16 1.92 -2.74; Mo 0.85 11.52 -2.56; Mo 1.19 8.76 -2.55; Mo 1.50 6.05 -2.55; Mo 2.14 3.28 -2.54; Mo 3.78 10.16 -2.53; Mo 3.88 7.38 -2.52; Mo 0.46 14.24 -2.46; Mo 4.48 4.73 -2.43; Mo 3.17 12.79 -2.38; O 4.02 1.02 -1.13; O 3.75 8.75 -0.80; O 3.43 3.56 -0.77; O 1.10 8.95 -0.45; O 0.60 14.32 -0.34; O 3.20 13.16 -0.24; Zr 2.48 10.30 -0.07; Zr 2.52 5.24 -0.06; Hf 5.17 7.42 -0.04; Hf 5.12 12.48 0.01; Zr 2.50 15.05 0.05; Hf 4.98 2.41 0.10; O 4.56 13.51 16.91; O 1.93 14.22 16.91; O 1.84 9.06 16.94; O 4.45 8.43 16.95; Zr 2.73 2.52 17.50; Hf 0.25 0.09 17.58; Hf 0.17 10.04 17.61; Hf 0.14 5.16 17.62; Zr 2.82 12.58 17.64; Zr 2.74 7.40 17.69; O 0.98 6.80 18.92; O 1.43 1.32 18.97; O 3.69 5.60 18.98; O 4.19 15.06 19.14; O 0.96 4.08 19.22; O 3.73 2.69 19.27; Nb 2.44 15.01 20.43; Nb 0.01 13.66 20.47; Nb 3.54 9.64 20.48; Nb 1.24 8.30 20.52; Nb 0.61 10.96 20.52; Nb 1.77 5.56 20.54; Nb 4.87 1.36 20.56; Nb 4.51 4.16 20.58; Nb 2.02 2.73 20.58; Nb 4.15 6.96 20.59; Nb 2.93 12.28 20.63"}}, "run_times": ["r²SCAN+rVV10 relaxation of the film's bulk crystal in VASP (12 atoms): 974 s on 32 vCPUs (AMD EPYC).", "r²SCAN+rVV10, PBEsol, LDA, RPBE, TASK band edges of the film's bulk crystal in VASP (12 atoms): 110 s on 32 vCPUs (AMD EPYC).", "HSE06 band edges of the film's bulk crystal in VASP (12 atoms): 2,856 s on 32 vCPUs (AMD EPYC).", "r²SCAN+rVV10 Berry phases and PBEsol optical permittivity of the film's bulk crystal in VASP (12 atoms): 1,084 s on 32 vCPUs (AMD EPYC).", "r²SCAN+rVV10 relaxation of an electrode's bulk crystal in VASP (2 atoms): 164 s on 16 vCPUs (AMD EPYC).", "search for an interface's structure with the learned potential PET-MAD, 4 runs (127 atoms): 753 to 1,125 s each on 32 vCPUs (AMD EPYC, Intel Xeon).", "first relaxation of a capacitor with the learned potential PET-MAD, 18 runs (163 to 199 atoms): 17 to 30 s each on 8 vCPUs (AMD EPYC, Intel Xeon).", "r²SCAN+rVV10 relaxation of a capacitor in VASP, with steps from PET-MAD, 18 runs (163 to 199 atoms): 1,521 to 5,478 s each on 32 vCPUs (AMD EPYC, Intel Xeon).", "r²SCAN+rVV10 single point of a capacitor in VASP, with Bader charges by critic2, 3 runs (199 atoms): 2,092 to 2,167 s each on 32 vCPUs (Intel Xeon).", "PBEsol, LDA, RPBE single points of a capacitor in VASP, 3 runs (199 atoms): 1,579 to 2,089 s each on 32 vCPUs (AMD EPYC, Intel Xeon).", "PBEsol single point of a capacitor in VASP, 3 runs (199 atoms): 1,332 to 3,572 s each on 32 vCPUs (AMD EPYC, Intel Xeon).", "r²SCAN+rVV10 single point of a capacitor with spin in VASP, 3 runs (199 atoms): 4,545 to 6,310 s each on 32 vCPUs (AMD EPYC, Intel Xeon).", "TASK single point of a capacitor in VASP, 3 runs (199 atoms): 2,374 to 4,990 s each on 32 vCPUs (AMD EPYC).", "r²SCAN+rVV10 band edges and Berry phase of a crystal that repeats the film's middle in VASP, 3 runs (12 atoms): 83 to 89 s each on 32 vCPUs (AMD EPYC, Intel Xeon)."]}